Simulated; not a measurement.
{"formula": "Sr3Sc4O9", "space_group": "R3", "property": "surface energy and band edges", "of": {"face": "(0 1 -1 5)", "terminations": ["O, with Sc at 0.10 Å, O at 0.35 Å and ScO2 at 0.79 Å beneath it as cut", "O, with Sc at 0.10 Å, O at 0.33 Å and ScO2 at 0.75 Å beneath it as cut"]}, "method": {"name": "r²SCAN on a slab", "program": "dft"}, "notes": ["Those differ slightly, which adds to the error of any difference between the runs, and can by itself fail a check.", "The slab's two sides differ, so its energy and stress are their means, and any pair of numbers is in the order of the terminations.", "The slab is bare and stoichiometric. A learned potential (PET-OMat) chose its cut.", "The remaining notes are on the crystal's structure and ground state.", "The gap in r²SCAN is typically 20 to 30% too narrow, by our tests."], "caution": "Some of these results are doubtful; see the notes after them.", "values": {"mean_surface_energy_J_per_m2": null, "ionisation_energy_eV": null, "electron_affinity_eV": null}, "structure": {"cell": {"a": 5.671, "c": 23.6}, "sites": [["Sr", "3a", 0, 0, 0], ["Sr", "3a", 0, 0, 0.1686], ["Sr", "3a", 0, 0, 0.5774], ["Sc", "3a", 0, 0, 0.3029], ["Sc", "3a", 0, 0, 0.4276], ["Sc", "3a", 0, 0, 0.7415], ["Sc", "3a", 0, 0, 0.8669], ["O", "9b", 0.0127, 0.5733, 0.0294], ["O", "9b", 0.1068, 0.3347, 0.9182], ["O", "9b", 0.1151, 0.7735, 0.4763]], "relaxed_in": "r²SCAN", "starting_structure": "a calculated one from the Alexandria database", "slab": {"atoms": 96, "thickness_A": 20.4, "surface_cell": {"a": 5.67, "b": 11.7, "gamma": 76.0}}}, "ground_state": {"method": "r²SCAN", "program": "dft", "energy_above_hull_meV_per_atom": 39, "magnetic_order": "none"}, "notes_on_the_results": {"notes": ["As cut, the slab has an electric field inside, from a polar cut or from charge that passes between its sides, and it wasn't relaxed. Another termination of this face needn't have one. Such a field tilts a slab's levels, and makes its energy depend on its thickness. So its figures are unreliable, and none is given as a value.", "The cut breaks 9.3 Sc–O (2.05 to 2.07 Å) and 9.3 Sr–O (2.55 to 2.93 Å) bonds per nm², besides 9.3 Sr–O (3.18 to 3.30 Å) contacts, for the two new faces together."], "on_the_method": {"known_error": "None applies, since it gives no value."}}, "run_times": {"this_property": ["The learned potential PET-OMat, first guess at the structure, which DFT may not use (16 atoms): 7 s on 4 vCPUs (Intel Xeon).", "The learned potential PET-OMat, screening and relaxations of candidate slabs, 6 runs (at most 128 atoms): from 2.1 min (1 face) to 7.5 min (14 faces) on 16 vCPUs, summing to 22 min.", "r²SCAN single point, 22 runs: from 14 s (32 atoms, 32 k-points) to 12 min (144 atoms, 30 k-points, cell with vacuum) on 16 vCPUs (AMD EPYC), summing to 53 min.", "r²SCAN single point, 6 runs (16 atoms): from 12 s (4×4×4 k-mesh) to 25 s (64 k-points) on 4 vCPUs, summing to 2.1 min.", "r²SCAN single point (192 atoms, 25 k-points, cell with vacuum): 9.1 min on 32 vCPUs (AMD EPYC).", "r²SCAN single point, 2 runs (48 atoms, cell with vacuum): 28 s (16 k-points) and 97 s (100 k-points) on 16 vCPUs (AMD EPYC).", "r²SCAN relaxation in a fixed cell, 4 runs (6 k-points, cell with vacuum): from 49 s (48 atoms, 7 steps) to 78 s (80 atoms, 8 steps) on 16 vCPUs (AMD EPYC), summing to 4.2 min.", "r²SCAN single point with band energies, 2 runs (80 atoms, 8 k-points, bands at 22 k-points, cell with vacuum): 2.0 to 2.5 min each on 16 vCPUs (AMD EPYC).", "r²SCAN single point with band energies, 2 runs (16 atoms, bands at 1 k-point): 7 s (25 k-points) and 9 s (32 k-points) on 4 vCPUs (AMD EPYC).", "HSE06 single point with band energies (16 atoms, 25 k-points, bands at 4 k-points): 15 s on 16 vCPUs (AMD EPYC).", "HSE06 single point (48 atoms, 6 k-points, cell with vacuum): 13 min on 16 vCPUs (AMD EPYC).", "Together these used 31 vCPU-hours.", "These runs were for 10 cuts of its faces together."]}}